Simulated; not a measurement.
{"fragment": "CH3CH2CH", "formula": "C3H6", "face": "D0₂₃-ZrAl₃(110)", "about": "Part of a network of reactions for the thermal atomic layer deposition of ZrAl3 on itself. The slab was cut from the crystal at rev-vdW-DF2's lattice (a = 4.007, c = 17.296 Å), and is 8.6 Å thick, with its lowest 57% of atoms held and Al outermost. In rev-vdW-DF2 it had the lowest surface energy of 26 endings of 5 low-index faces that aren't polar, each in its smallest cell, at chemical potentials midway between those of the film's equilibria with its two neighbouring solids. In rev-vdW-DF2's tests of this slab with Cl, CO and an adatom, a finer k-mesh than the energies' moved an energy of adsorption by up to 0.03 eV (1.9%), a wider cell (where the site was the same) by 0.01 eV (0.7%), and more held layers by 0.05 eV (3.6%), where the percentages are of those energies' mean size. The film is taken to be this form of the crystal, though it may grow in another, or be amorphous.", "method": "Plane-wave PAW DFT. rev-vdW-DF2 made the structures and vibrations, from starts that learned potentials proposed, and r²SCAN+rVV10, optB88-vdW and RPBE are single points on those structures. optB88-vdW is close kin to rev-vdW-DF2, so their agreement shows little, and RPBE has no dispersion, so it binds large fragments too weakly. A star marks what is adsorbed. Each fragment is alone in its cell on a clean face, where a film that grows is crowded and rough. Energies are electronic, with no zero-point energy unless they say so. The slab is Al66Zr18, with its lowest 48 atoms held, in a cell of 1.47 nm² by 25 Å, with a dipole correction. Its k-mesh is 2×2 shifted for structures and 3×3 shifted for energies, which are extrapolated from a Gaussian smearing of 0.2 eV. Each energy had a search for lower electronic states. rev-vdW-DF2's also tested for a magnet, and the other methods have spin only where it found one. Free molecules and solids were relaxed in rev-vdW-DF2 too, in cells and meshes of their own, and each method has one cutoff for them and the slab. Atoms count as bonded within 1.22 times the sum of their covalent radii plus 0.1 Å, and hollows of different stacking aren't told apart. Wavenumbers are with the slab held still, so by the reduced mass the stretch of a bond to one of its atoms is too low, by up to about half where that atom is much the lighter.", "search": "The learned potential PET-MAD relaxed 112 starts, which were made by docking it at random sites. It then tried 64 changes to the lowest. Another learned potential relaxed 144 more starts. DFT relaxed 4 of the proposed structures.", "known_errors": ["Against 9 binding energies of H, O and small molecules on Ru, Rh and Ir, derived from measurements, the mean absolute error was 0.33 eV (29% of the mean size) in rev-vdW-DF2, 0.49 (43%) in r²SCAN+rVV10, 0.33 (29%) in optB88-vdW and 0.29 (25%) in RPBE. In rev-vdW-DF2, all of them were too strong. RPBE's error is mostly that of NH₃ and two alkanes, which it binds too weakly or not at all. In rev-vdW-DF2, 7 differences between them of over 0.2 eV (0.61 on average) were 25% off, and 100% had the right sign. So rev-vdW-DF2 missed our pass mark (0.2 eV and 25%, with differences under 50% off and 85% right in sign). Trends between faces are barely tested. No measured case had a halogen, a precursor or a large ligand, or was on Mo or a compound.", "A random 75 early fragments were searched again, about three times as hard and from another seed. In rev-vdW-DF2 that found a state over 0.1 eV lower (3% of a mean formation energy) in 6 of them, by at most 0.8 eV. The larger ones among them had had about 50 to 65 starts on PET-MAD, where later ones have 112."], "first_starts_that_became_something_else_on_PET-MAD": {"CH3CHCH2*": 1}, "formation_energy_eV": {"reaction": "3 CH4(g) → CH3CH2CH* + 3 H2(g)", "rev-vdW-DF2": 1.64, "r²SCAN+rVV10": 1.91, "optB88-vdW": 1.56, "RPBE": 2.45, "range": "0.89 eV, 47% of their mean size (0.35 eV without RPBE)", "signs": "agree"}, "in_rev-vdW-DF2": {"bonded": "C to 2 Al", "bonds_to_the_slab_Å": {"C1–Al(s)": [2.0, 2.0]}, "own_bonds_Å": {"C1–H2": 1.11, "C1–C3": 1.53, "C3–H4": 1.11, "C3–H5": 1.11, "C3–C6": 1.53, "C6–H7": 1.1, "C6–H8": 1.1, "C6–H9": 1.1}, "bader_charge_e": -1.39, "bader_charges_e": {"C1": -1.35, "H2": -0.01, "C3": 0.07, "H4": -0.04, "H5": -0.02, "C6": 0.02, "H7": -0.01, "H8": -0.01, "H9": -0.03}, "work_function_eV": {"clean": 4.21, "with_it": 4.26}, "largest_move_of_a_slab_atom_Å": 0.17, "wavenumbers_cm-1": "51 77 114 208 243 300 441 545 740 754 870 974 1027 1045 1169 1259 1291 1352 1418 1438 1441 2870 2890 2902 2916 2977 2993", "poses_and_their_eV_above_it_on_the_structures_mesh": [["C to 2 Al", 0.0], ["C to 2 Al", 0.14], ["C to 2 Al and 1 Zr; H to 1 Zr", 0.39], ["C to 2 Al and 1 Zr; H to 1 Zr", 0.41]], "structure_Å": "C1 0.00 0.00 1.48; H2 0.69 -0.68 2.02; C3 -0.85 0.83 2.45; H4 -1.57 1.44 1.88; H5 -1.46 0.17 3.09; C6 -0.02 1.76 3.35; H7 -0.66 2.31 4.06; H8 0.72 1.18 3.94; H9 0.54 2.49 2.75; Al(s) -1.00 -1.11 0.14; Al(s) 1.10 1.02 0.15"}, "run_times": ["a search for a fragment's poses with the learned potential PET-MAD (93 atoms): 528 s on 16 vCPUs (Intel Xeon).", "relaxations with a learned potential, and not DFT (93 atoms): 31 s on one shared H100.", "rev-vdW-DF2 relaxation of a slab, 5 runs (84 to 93 atoms): 34 to 298 s each on 16 vCPUs (AMD EPYC, Intel Xeon).", "rev-vdW-DF2 single point on a slab, with a search for lower electronic states, 3 runs (84 to 93 atoms): 63 to 443 s each on 16 vCPUs (AMD EPYC, Intel Xeon).", "r²SCAN+rVV10 single point on a slab, with a search for lower electronic states, 2 runs (84 to 93 atoms): 99 to 366 s each on 16 vCPUs (AMD EPYC, Intel Xeon).", "optB88-vdW single point on a slab, with a search for lower electronic states, 2 runs (84 to 93 atoms): 56 to 190 s each on 16 vCPUs (AMD EPYC, Intel Xeon).", "RPBE single point on a slab, with a search for lower electronic states, 2 runs (84 to 93 atoms): 31 s each on 16 vCPUs (AMD EPYC).", "rev-vdW-DF2 force constants of an adsorbate by finite differences in the DFT code, 2 runs (93 atoms): 285 to 553 s each on 16 vCPUs (AMD EPYC, Intel Xeon)."]}